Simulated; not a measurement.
{"formula": "WB2", "space_group": "P6_3/mmc", "property": "relaxed structure and formation energy", "method": {"name": "r²SCAN", "program": "our DFT code", "known_error": "On alloys and other crystals with few anions or none in our tests, it missed measured formation enthalpies by 0.05 eV per atom and volumes by 1.5% on average. Its competing phases and elements may have used one too. Put on one zero, their energies agreed within 0.13 meV per atom in nine of ten, but about one magnetic run in fifty ended in another state."}, "notes": ["A learned potential took the relaxation's first steps, and DFT finished it. No distortion of lower symmetry was looked for, except any that an order of spins or orbitals brings, so the crystal may be unstable against one.", "The values with spin–orbit coupling rest on a further run, with no atom moved. All the others leave it out. In our tests on six compounds, our DFT code and VASP differed by 0.01 eV per atom on average in the coupling's effect on the formation energy.", "The hull is built from a list of measured and predicted phases of these elements, in the same method. Most of those were relaxed by a learned potential and then loosely by DFT, which in a few left the potential's cell as it was.", "In our tests the cohesive energies of 22 transition metals missed by 0.4 eV per atom on average, and a compound carries its elements' errors in proportion.", "The states at the Fermi level are averaged over about 0.1 eV.", "A crystal with this formula and space group has been made, but this one began from another, predicted structure, and needn't have the same arrangement of atoms.", "The formation energy is relative to bcc W and α-rhombohedral B."], "values": {"formation_energy_eV_per_atom": -0.367, "energy_above_hull_meV_per_atom": 0, "cohesive_energy_eV_per_atom": 7.15, "band_gap_eV": 0.0, "states_at_fermi_level_per_eV_per_atom": 0.11, "unenhanced_sommerfeld_coefficient_mJ_per_K2_per_mol_of_atoms": 0.25, "density_g_per_cm3": 11.93, "volume_Å3_per_atom": 9.53, "magnetic_order": "none", "formation_energy_with_spin_orbit_eV_per_atom": -0.356, "band_gap_with_spin_orbit_eV": 0.0, "states_at_fermi_level_with_spin_orbit_per_eV_per_atom": 0.11, "dimensions_of_bonding": 3, "is_polar": false, "nearest_neighbours_Å": {"B–B": 1.8, "W–B": 2.24}, "neighbours": {"W": "8 B (2 at 2.24 and 6 at 2.34 Å) and 6 W at 2.92 Å", "B": "3 B at 1.80 Å and 4 W (1 at 2.24 and 3 at 2.34 Å)"}, "lowest_mixture_of_other_formulas": [{"formula": "WB3", "space_group": "R-3m", "share_of_atoms": 0.667, "formation_energy_eV_per_atom": -0.312, "structure_is_by_analogy": true}, {"formula": "WB", "space_group": "I4_1/amd", "share_of_atoms": 0.333, "formation_energy_eV_per_atom": -0.379, "structure_is_from": "the Materials Project"}], "energy_above_that_mixture_meV_per_atom": -33}, "measured": ["Measured on WB2 (hexagonal): density 12.75 g/cm³.", "Measured on B2W (P6/mmm): volume 8.03 Å³/atom (diffraction)."], "structure": {"cell": {"a": 2.924, "c": 7.721}, "sites": [["W", "2c", "1/3", "2/3", 0.25], ["B", "4f", "1/3", "2/3", 0.5406]], "relaxed_in": "r²SCAN", "before_relaxation": {"source": "a calculated one from the Open Quantum Materials Database", "space_group": "P6_3/mmc", "cell": {"a": 2.931, "c": 7.75}, "sites": [["W", "2c", "1/3", "2/3", 0.25], ["B", "4f", "1/3", "2/3", 0.5406]]}}, "notes_on_the_results": {"notes": ["Another structure of this formula, one built by analogy with a form of MoB₂, in space group R-3m, lies 28 meV per atom above the crystal.", "Another structure of this formula, a measured one (COD 1510852) in space group P6_3/mmc too but with its atoms arranged differently, lies 34 meV per atom above the crystal.", "The relaxed crystal is itself among the listed phases, one from our own calculations.", "No lower state came from starting with parallel spins.", "Its electrons could fill whole bands, but these overlap the next by at least 0.86 eV."]}, "run_times": {"relaxation_and_ground_state": ["The learned potential PET-MAD, first guess at the structure, which DFT may not use (6 atoms): 10 s on 4 vCPUs (Intel Xeon).", "Our DFT code, r²SCAN single point, 5 runs (6 atoms): from 4 s (720 k-points, light settings) to 6 s (720 k-points, spin-polarised, light settings) on 4 vCPUs (AMD EPYC), summing to 27 s.", "Our DFT code, r²SCAN relaxation (6 atoms, 845 k-points, 6 steps): 7 s on 4 vCPUs (AMD EPYC).", "Our DFT code, r²SCAN relaxation (6 atoms, 2,023 k-points, 4 steps): 4 s on 16 vCPUs (AMD EPYC).", "Our DFT code, r²SCAN single point with band energies (6 atoms, 845 k-points, bands at 278 k-points): 7 s on 4 vCPUs (AMD EPYC).", "Our DFT code, r²SCAN single point with density of states (6 atoms, 400 k-points, 3,200-point k-mesh for the density of states): 6 s on 4 vCPUs (AMD EPYC).", "Our DFT code, r²SCAN+SOC single point with density of states (6 atoms, 400 k-points, 3,200-point k-mesh for the density of states): 10 s on 16 vCPUs (AMD EPYC).", "Together these used 7.5 vCPU-minutes."]}}